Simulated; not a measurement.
{"formula": "HfNiSn", "space_group": "F-43m", "property": "the elastic constants, and the bulk, shear and Young's moduli", "method": {"name": "small strains, starting from the crystal as relaxed in BEEF-vdW", "program": "VASP 6.6.1", "run_in": "BEEF-vdW", "as_run": ["VASP strained the relaxed crystal, in BEEF-vdW."], "in_general": "The cell is strained slightly along each independent direction, its atoms are relaxed, and the elastic constants are read from the stresses, in the ground state's own method and magnetic order. The moduli are Hill's means for a dense polycrystal at 0 K. They say how a perfect crystal gives at first, and nothing of when it yields or breaks. Our DFT code, VASP or ABINIT gives the forces and stresses, and our own scripts fit the constants to them. Outside our DFT code they also relax the atoms, and they correct VASP's stress for its cutoff."}, "notes": ["VASP strained the relaxed crystal, in BEEF-vdW."], "structure": {"cell": {"a": 6.14}, "sites": [["Hf", "4a", 0, 0, 0], ["Ni", "4c", 0.25, 0.25, 0.25], ["Sn", "4b", 0.5, 0.5, 0.5]], "relaxed_in": "BEEF-vdW", "starting_structure": "a calculated one from the Materials Project"}, "values": {"bulk_modulus_in_GPa": 123, "shear_modulus_in_GPa": 75, "Young's_modulus_in_GPa": 187}, "notes_on_the_results": {"notes": ["Elastic constants in GPa (atoms relaxed under strains of about 1%): C₁₁ = 231, C₁₂ = 68.9, C₄₄ = 71.4.", "A polycrystal, by Hill's mean: bulk modulus 123 GPa, shear modulus 75.1 GPa, Young's modulus 187 GPa, Poisson's ratio 0.25."]}, "run_times": {"this_calculation": ["The learned potential PET-OMat, finite-difference Hessian to precondition DFT's relaxation, 2 runs (3 atoms): 11 s each on 4 vCPUs (AMD EPYC).", "VASP, BEEF-vdW relaxation in a fixed cell for the elastic constants, 2 runs (3 atoms, 17×17×17 k-mesh, 2 steps): 6.2 to 7.6 min each on 16 vCPUs (AMD EPYC).", "Together these used 3.7 vCPU-hours."]}}